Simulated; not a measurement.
{"formula": "CaLaRh2", "space_group": "P4/mmm", "property": "plasma frequency and Fermi velocity", "method": {"name": "r²SCAN", "program": "The DFT code and BoltzTraP2 26.3.1", "known_error": "In our tests on 28 metals, its plasma frequencies missed the measured ones by 13% in the median and were mostly too high, most of all in the magnets Fe and FeSn, at 1.7 and 2.6 times the measured."}, "notes": ["BoltzTraP2 interpolated the bands from 567 irreducible k-points. The sums over the Fermi surface are at 300 K, without spin–orbit coupling. The plasma frequency is Drude's, unscreened. All electrons are taken to have one mean free path λ, which isn't calculated. Correlations that make electrons heavier are left out."], "values": {"plasma_frequency_eV": 4.98, "rms_fermi_velocity_1e5_m_per_s": 7.75, "resistivity_times_mean_free_path_1e-16_ohm_m2": 15.5, "lowest_plasma_frequency_eV": 3.81, "highest_plasma_frequency_eV": 5.47, "resistivity_times_mean_free_path_along_best_axis_1e-16_ohm_m2": 13.0, "resistivity_times_mean_free_path_along_worst_axis_1e-16_ohm_m2": 25.7}, "structure": {"cell": {"a": 4.803, "c": 3.648}, "sites": [["Ca", "1a", 0, 0, 0], ["La", "1c", 0.5, 0.5, 0], ["Rh", "2e", 0, 0.5, 0.5]], "relaxed_in": "r²SCAN", "starting_structure": "a calculated one from the Alexandria database"}, "ground_state": {"method": "r²SCAN", "program": "dft", "energy_above_hull_meV_per_atom": 75, "magnetic_order": "none"}, "notes_on_the_results": {"notes": ["The plasma frequency is 5.47 eV in the ab plane and 3.81 along c, with a root mean square of 4.98. On their own k-mesh, these sums have 0.33 states per eV and atom at the Fermi level.", "The resistivity times λ is 13.0 × 10⁻¹⁶ Ω m² in the ab plane and 25.7 along c, with a harmonic mean of 15.5."]}, "run_times": {"this_property": ["r²SCAN single point with band energies, 5 runs (4 atoms, 504 k-points): from 8 s (bands at 100 k-points) to 15 s (bands at 320 k-points) on 4 vCPUs (AMD EPYC), summing to 57 s.", "BoltzTraP2, band interpolation and Boltzmann transport, 3 runs (4 atoms, 6 bands): from 9 s (100 irreducible k-points) to 13 s (567 irreducible k-points) on 4 vCPUs (AMD EPYC), summing to 31 s.", "Together these used 5.9 vCPU-minutes."]}}